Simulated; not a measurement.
{"guest": "Pt", "face": "IrAl(110)", "about": "Pt in place of Al, from the face inwards. That bears on whether it gathers at the face of a growing film of IrAl, or is buried in it. The face was cut from the crystal with a = 3.01 Å, with Al and Ir outermost.", "method": "Plane-wave PAW DFT in VASP 6.6.1, with its usual datasets at 450 eV. rev-vdW-DF2 made the structures, from the proposals of the learned potential PET-MAD. RPBE, BEEF-vdW and r²SCAN+rVV10 are single points on those, with all lengths scaled to each one's own lattice. The face is an ideal one, in a small cell with no other defect, and energies are electronic unless they say otherwise. The slab is Al24Ir24, 10.8 Å thick with its lowest 16 atoms held, in a cell of 0.51 nm² by 24.1 Å. Its k-mesh is 3×3 for structures and 5×5 for energies, which are extrapolated from a Gaussian smearing of 0.2 eV, and have a dipole correction. The slab's runs have no spin, and each state was tested for a magnet from one start in rev-vdW-DF2. Against rev-vdW-DF2's, lengths are +0.8% in RPBE, +0.5% in BEEF-vdW, -0.5% in r²SCAN+rVV10. The guest is counted from solid Pt, and the atom that it replaces from solid Al, which needn't be in equilibrium with this compound.", "search": "One Al atom was replaced in each of 3 of its planes. At each site, PET-MAD relaxed 32 starts up to 1.5 Å off the site, and DFT the lowest one or two that stayed within 2.4 Å of it and left the other atoms on theirs. Any structure in which whole planes of the film had slid was set aside, even if lower, since these values are for the unfaulted film. The guest may be lower between the atoms, on top of the face, or where a neighbour has filled the site, none of which is sought here, and nor is any barrier.", "known_errors": ["Our check against measurements, mostly quoted ones, had only lone atoms in pure metals, with no halogen and only two on a lattice site. It added the interstitials' zero-point energies. For the deepest H's energy against the enthalpy of solution in the bulk, in 14 cases (H), rev-vdW-DF2 was off by a mean 0.11 eV (24% of their mean size), and by 21% in the changes between them, which met our mark. The first figure is 42% in RPBE, 52% in BEEF-vdW and 23% in r²SCAN+rVV10. For the face's state against the deepest, beside the enthalpy of segregation, in 15 cases (C, S, Si and H), rev-vdW-DF2 was off by a mean 0.29 eV (23% of their mean size), and by 56% in the changes between them, which missed our mark. The first figure is 25% in RPBE, 25% in BEEF-vdW and 30% in r²SCAN+rVV10. Those on a lattice site were off by 0.70 eV (50%) and 0.75 eV (79%), against measurements that we had marked beforehand as weak.", "In random samples, the differences between a case's states and tops moved by a mean 0.01 eV (1% of their mean size) and at most 0.10 eV, in 174 cases, with two more k-points each way in rev-vdW-DF2. Lone atoms' formation energies then moved by a mean 0.01 eV (1% of their mean size) and at most 0.14 eV, in 171 cases. The Bader charges' grid wasn't tested.", "Our DFT code, a second code with its own datasets, differed on the energies between states and tops by a mean 0.02 eV (1% of their mean size) and at most 0.14 eV, in 122 cases, and in r²SCAN+rVV10 by a mean 0.02 eV (1% of their mean size) and at most 0.15 eV, in 122 cases. It didn't repeat the formation energies.", "On lattice sites, a larger slab moved those differences in rev-vdW-DF2 by a mean 0.11 eV (13% of their mean size) and at most 0.53 eV, in 18 cases, and the formation energies by a mean 0.09 eV (5% of their mean size) and at most 0.59 eV, in 20 cases.", "Between the atoms, a larger slab moved those differences in rev-vdW-DF2 by a mean 0.08 eV (4% of their mean size) and at most 0.37 eV, in 9 cases, and the formation energies by a mean 0.05 eV (4% of their mean size) and at most 0.20 eV, in 9 cases.", "With three times the starts, on the same potential, 1 of 119 states and 1 of 15 tops were new or over 0.05 eV lower."], "sites": [{"site_under_the_outermost_atoms_Å": 0.0, "the_guest_lies": "in the site", "formation_energy_eV": {"rev-vdW-DF2": 2.26, "RPBE": 2.04, "BEEF-vdW": 2.07, "r²SCAN+rVV10": 2.44, "range": "0.40 eV, 18% of their mean size", "signs": "agree"}, "energy_over_that_at_4.4_Å_eV": {"rev-vdW-DF2": -1.18, "RPBE": -1.3, "BEEF-vdW": -1.32, "r²SCAN+rVV10": -1.42, "range": "0.24 eV, 18% of their mean size", "signs": "agree"}, "in_rev-vdW-DF2": {"move_off_the_site_Å": 0.06, "height_over_the_clean_face's_outermost_atoms_Å": 0.06, "nearest_neighbours_Å": {"Ir": [2.7, 2.7, 2.7, 2.7, 2.82, 2.82], "Al": [2.88, 2.88, 3.15, 3.16]}, "bader_charge_e": -0.44, "largest_move_of_a_film_atom_Å": 0.13, "it_and_its_neighbours_Å": "Pt 0.00 0.00 0.06; Ir -2.51 -0.93 -0.26; Ir 2.51 0.93 -0.26; Ir 0.04 2.68 -0.26; Ir -0.05 -2.68 -0.26; Ir 1.21 -0.86 -2.33; Ir -1.22 0.86 -2.33; Al 2.35 -1.66 0.01; Al -2.35 1.66 0.02; Al 1.23 1.74 -2.26; Al -1.24 -1.75 -2.26"}}, {"site_under_the_outermost_atoms_Å": 2.2, "the_guest_lies": "in the site", "formation_energy_eV": {"rev-vdW-DF2": 3.1, "RPBE": 3.01, "BEEF-vdW": 3.1, "r²SCAN+rVV10": 3.47, "range": "0.46 eV, 15% of their mean size", "signs": "agree"}, "energy_over_that_at_4.4_Å_eV": {"rev-vdW-DF2": -0.34, "RPBE": -0.33, "BEEF-vdW": -0.29, "r²SCAN+rVV10": -0.39, "range": "0.10 eV, 30% of their mean size", "signs": "agree"}, "in_rev-vdW-DF2": {"move_off_the_site_Å": 0.04, "height_over_the_clean_face's_outermost_atoms_Å": -2.2, "nearest_neighbours_Å": {"Ir": [2.59, 2.59, 2.65, 2.65, 2.65, 2.65, 2.71, 2.71], "Al": [2.99, 2.99, 3.02, 3.03, 3.05, 3.05]}, "bader_charge_e": -0.34, "largest_move_of_a_film_atom_Å": 0.13, "it_and_its_neighbours_Å": "Pt 0.00 0.00 -2.20; Ir -1.30 0.92 -0.16; Ir 1.30 -0.92 -0.16; Ir -0.01 2.65 -2.32; Ir -2.50 -0.87 -2.32; Ir 2.50 0.88 -2.32; Ir 0.01 -2.65 -2.32; Ir 1.24 -0.88 -4.44; Ir -1.24 0.88 -4.45; Al 2.44 -1.72 -2.23; Al -2.44 1.72 -2.23; Al 1.22 1.73 -4.36; Al -1.22 -1.73 -4.36; Al -1.23 -1.73 -0.01; Al 1.23 1.74 -0.01"}}, {"site_under_the_outermost_atoms_Å": 4.4, "the_guest_lies": "in the site", "formation_energy_eV": {"rev-vdW-DF2": 3.43, "RPBE": 3.34, "BEEF-vdW": 3.39, "r²SCAN+rVV10": 3.86, "range": "0.52 eV, 15% of their mean size", "signs": "agree"}, "in_rev-vdW-DF2": {"move_off_the_site_Å": 0.02, "height_over_the_clean_face's_outermost_atoms_Å": -4.37, "nearest_neighbours_Å": {"Ir": [2.64, 2.64, 2.67, 2.67, 2.67, 2.67, 2.68, 2.68], "Al": [2.96, 2.96, 3.0, 3.01, 3.02, 3.02]}, "bader_charge_e": -0.41, "largest_move_of_a_film_atom_Å": 0.12, "it_and_its_neighbours_Å": "Pt 0.00 0.00 -4.37; Ir 1.26 -0.89 -2.23; Ir -1.26 0.89 -2.23; Ir -2.51 -0.90 -4.39; Ir -0.01 -2.67 -4.39; Ir 2.51 0.90 -4.39; Ir 0.01 2.67 -4.39; Ir 1.25 -0.88 -6.57; Ir -1.25 0.89 -6.57; Al -2.42 1.71 -4.36; Al 2.42 -1.71 -4.36; Al -1.22 -1.72 -6.51; Al 1.22 1.73 -6.51; Al -1.22 -1.72 -2.21; Al 1.22 1.72 -2.21"}}], "run_times": ["rev-vdW-DF2 single points on a crystal at several volumes in VASP, 3 runs (1 to 2 atoms): 353 to 395 s each on 16 vCPUs (AMD EPYC, Intel Xeon).", "RPBE single points on a crystal at several volumes in VASP, 3 runs (1 to 2 atoms): 19 to 24 s each on 16 vCPUs (AMD EPYC).", "BEEF-vdW single points on a crystal at several volumes in VASP, 3 runs (1 to 2 atoms): 347 to 467 s each on 16 vCPUs (AMD EPYC).", "r²SCAN+rVV10 single points on a crystal at several volumes in VASP, 3 runs (1 to 2 atoms): 100 to 132 s each on 16 vCPUs (AMD EPYC).", "a search with the learned potential PET-MAD, 4 runs (48 atoms): 35 to 47 s each on 16 vCPUs (AMD EPYC).", "rev-vdW-DF2 relaxation of a slab in VASP, with the learned potential PET-MAD choosing the steps, 5 runs (48 atoms): 257 to 588 s each on 16 vCPUs (AMD EPYC, Intel Xeon).", "rev-vdW-DF2 single point on a slab in VASP, with Bader's charges by critic2, 4 runs (48 atoms): 339 to 451 s each on 16 vCPUs (AMD EPYC, Intel Xeon).", "RPBE, BEEF-vdW and r²SCAN+rVV10 single points on a slab in VASP, 4 runs (48 atoms): 999 to 1,588 s each on 16 vCPUs (AMD EPYC, Intel Xeon).", "rev-vdW-DF2 test for spin in VASP, 4 runs (48 atoms): 690 to 861 s each on 16 vCPUs (AMD EPYC)."]}